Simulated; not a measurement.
{"formula": "CrZrSbO6", "space_group": "P4_2nm", "property": "lattice thermal conductivity", "of": {"temperature_K": 600}, "method": {"name": "the phonons' Boltzmann equation with three-phonon, four-phonon and isotope scattering but none by spins, and wave-like tunnelling between branches, on forces from r²SCAN+U", "program": "The DFT code, phono3py 4.13 and FourPhonon 1.3, with our own scripts for the force constants", "known_error": "In our test of r²SCAN near 300 K on 44 crystals that are bonded in three dimensions, it lay typically 13% above single crystals' measured values and 50% above polycrystals', and one in ten was off by a factor of 2. None of those was a metal or a magnet, or held hydrogen."}, "notes": ["The crystal is taken as perfectly ordered, and any mixing of its elements on one kind of site, as in a solid solution, would usually lower the conductivity, and greatly if their masses differ widely.", "The conductivity is a mean over directions, for the perfect lattice as it is at 0 K, whether or not that survives to this temperature.", "The force constants were fitted to the forces in 40 randomly displaced supercells, with Born charges found by perturbation theory with PBEsol+U, on the crystal as relaxed in that, with a U of 2.8 eV on Cr.", "The forces are those of the antiferromagnetic state that was calculated, at 0 K. Heat that the spins carry is left out, and so is their scattering of phonons. That scattering would lower the lattice's part, above all where the spins are disordered. In our test at 300 K, MnF₂, MnO and MnTe, and NiO and Fe₂O₃ with a U, came out at 0.7 to 1.4 times their measured conductivities, but Cr₂O₃ at 3.4 times.", "The strongest bonds set the cubic forces' share, which says little of a loosely held atom.", "The carriers' medians are weighted by the heat that each mode carries, and that of the free path needn't be the product of the other two. These medians follow whichever modes still carry the heat, so more scattering can raise them.", "Branches are counted from the lowest at each wavevector.", "The phonons' mesh has 405 wavevectors, and a listed mode's share of the heat is that of all its equivalent wavevectors together. The modes nearest Γ also stand for the longer waves that the mesh misses, so their shares, and those of the lowest frequencies, depend on the mesh.", "Tunnelling between branches is in the conductivity, and is left out of the shares of the heat and of the medians.", "The heat capacity and the diffusivity too are the vibrations' alone.", "Wavevectors q are in the reciprocal axes of the conventional cell.", "The values leave out spin–orbit coupling.", "The remaining notes are on the crystal's structure and ground state.", "In our tests on oxides, the gap in r²SCAN with a U missed measured ones by 0.5 eV on average, and was about as often too wide as too narrow.", "r²SCAN+U can choose the wrong magnetic order, or give one to a crystal that really has none."], "structure": {"cell": {"a": 4.709, "c": 9.357}, "sites": [["Cr", "2a", 0, 0, 0], ["Zr", "2a", 0, 0, 0.3304], ["Sb", "2a", 0, 0, 0.6658], ["O", "4c", 0.186, 0.186, 0.832], ["O", "4c", 0.1981, 0.1981, 0.5068], ["O", "4c", 0.2007, 0.2007, 0.1618]], "relaxed_in": "r²SCAN+U (U = 1 eV on Cr)", "starting_structure": "a calculated one from the Alexandria database"}, "values": {"conductivity_W_per_m_K": 7.7, "conductivity_by_axis_W_per_m_K": {"a": 7.5, "b": 7.5, "c": 8.1}, "isotopically_pure_conductivity_W_per_m_K": 7.8, "conductivity_in_100_nm_grains_W_per_m_K": 5.5, "conductivity_by_axis_within_one_100_nm_grain_W_per_m_K": {"a": 5.6, "b": 5.6, "c": 5.4}, "frequency_below_which_heat_is_carried_in_100_nm_grains_cm-1": {"50%": 108, "90%": 284}, "percent_of_heat_by_the_lowest_three_branches_in_100_nm_grains": 54, "lattice_thermal_diffusivity_mm2_per_s": 2.4, "isochoric_heat_capacity_MJ_per_m3_K": 3.29, "heat_carriers": {"median_free_path_nm": 25, "median_speed_km_per_s": 3.9, "median_lifetime_ps": 6.0, "percent_of_heat_capacity_that_carries_half_the_heat": 0.74}, "frequency_below_which_heat_is_carried_cm-1": {"50%": 85, "90%": 240}, "percent_of_heat_by_frequency_cm-1": {"0 to 50": 21, "50 to 100": 38, "100 to 150": 21, "150 to 200": 8, "200 to 250": 4, "250 to 300": 4, "300 to 350": 2, "over 350": 4}, "percent_of_heat_by_branch": {"1": 27, "2": 18, "3": 21, "4": 6, "5": 7, "6": 2, "7 to 54": 19}, "modes_that_carry_the_most_heat": [{"branch": 3, "at": "q = (1/9, 0, 1/5)", "equivalent_wavevectors": 8, "frequency_cm-1": 82, "speed_km_per_s": 7.5, "lifetime_ps": 11, "percent_of_heat": 5.6}, {"branch": 1, "at": "q = (1/9, 0, 0)", "equivalent_wavevectors": 4, "frequency_cm-1": 33, "speed_km_per_s": 4.1, "lifetime_ps": 52, "percent_of_heat": 4.7}, {"branch": 3, "at": "q = (0, 0, 1/5)", "equivalent_wavevectors": 2, "frequency_cm-1": 62, "speed_km_per_s": 8.6, "lifetime_ps": 24, "percent_of_heat": 4.1}, {"branch": 3, "at": "q = (1/9, 0, 0)", "equivalent_wavevectors": 4, "frequency_cm-1": 53, "speed_km_per_s": 6.6, "lifetime_ps": 15, "percent_of_heat": 3.5}, {"branch": 1, "at": "q = (1/9, 0, 1/5)", "equivalent_wavevectors": 8, "frequency_cm-1": 43, "speed_km_per_s": 3.9, "lifetime_ps": 26, "percent_of_heat": 3.4}, {"branch": 2, "at": "q = (1/9, 0, 1/5)", "equivalent_wavevectors": 8, "frequency_cm-1": 54, "speed_km_per_s": 5.0, "lifetime_ps": 11, "percent_of_heat": 2.3}, {"branch": 1, "at": "q = (1/9, 1/9, 1/5)", "equivalent_wavevectors": 8, "frequency_cm-1": 42, "speed_km_per_s": 3.2, "lifetime_ps": 26, "percent_of_heat": 2.2}, {"branch": 1, "at": "q = (0, 0, 1/5)", "equivalent_wavevectors": 2, "frequency_cm-1": 30, "speed_km_per_s": 4.1, "lifetime_ps": 55, "percent_of_heat": 2.1}], "heat_capacity_weighted_anharmonic_linewidth_percent_of_frequency": 2.4, "cubic_forces_at_classical_thermal_displacements_percent_of_harmonic": 18, "four_phonon_percent_of_heat_carrying_phonons_scattering": 6, "tunnelling_percent_of_conductivity": 8}, "ground_state": {"method": "r²SCAN+U", "program": "dft", "energy_above_hull_meV_per_atom": 43, "magnetic_order": "antiferromagnetic"}, "notes_on_the_results": {"notes": ["The conductivity would be 6% higher without four-phonon scattering, and unchanged in the relaxation-time approximation.", "Our own correction for the longest sound waves, which phono3py's mesh samples poorly, gives 14% of the conductivity.", "The grains' walls are taken to scatter every phonon. The conductivity in grains includes 0.65 W/(m K) of tunnelling, which was calculated again with the walls' scattering added to the modes' widths. The values by axis within one grain include tunnelling.", "Tunnelling isn't calculated again for the mean values without four-phonon scattering and with one isotope of each element, but is held at 0.65 W/(m K).", "By the fitted force constants, the lowest optical mode at Γ is 92 cm⁻¹, moving the atoms mostly perpendicular to c, with 59% of its kinetic energy on Zr and 34% on Sb; and the lowest mode of the waves that double the cell, at Z, is 64 cm⁻¹, moving the atoms mostly perpendicular to c, with 43% of its kinetic energy on Zr, 32% on Sb and 17% on O. A mode can be low because its atoms are heavy, so these shares needn't show which atom is held most loosely.", "A separate calculation of its harmonic spectrum, by frozen waves, found no imaginary mode at its own wavevectors."]}, "run_times": {"this_property": ["Drawing of randomly displaced supercells: 3 s on 4 vCPUs (AMD EPYC).", "r²SCAN+U single point, 44 runs (spin-polarised): from 28 s (108 atoms, 4 k-points) to 2.4 min (180 atoms, 6 k-points) on 16 vCPUs (AMD EPYC), summing to 38 min.", "PBEsol+U single point (36 atoms, 32 k-points, spin-polarised): 35 s on 4 vCPUs (AMD EPYC).", "PBEsol+U single point (36 atoms, 100 k-points, spin-polarised): 27 s on 16 vCPUs (AMD EPYC).", "PBEsol+U relaxation (36 atoms, 32 k-points, spin-polarised, 5 steps): 22 s on 16 vCPUs (AMD EPYC).", "PBEsol+U single point with band energies, 2 runs (36 atoms, 100 k-points, spin-polarised): 29 s (bands at 10 k-points) and 60 s (bands at 39 k-points) on 16 vCPUs (AMD EPYC).", "PBEsol+U DFPT permittivity and Born charges with their ground state (36 atoms, 32 k-points, further k-points of its own for the field's response, spin-polarised): 65 s on 16 vCPUs (AMD EPYC).", "phono3py and FourPhonon, phonon Boltzmann transport with three-phonon scattering and randomly sampled four-phonon processes, after a fit of force constants to given forces (18 atoms, 405 three-phonon q-points): 3.2 min on 16 vCPUs (AMD EPYC).", "Together these used 12 vCPU-hours."]}}